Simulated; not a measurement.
{"formula": "YSbO3", "space_group": "R3m", "property": "elastic stiffness", "method": {"name": "r²SCAN, from the stresses under strains of about 1% with the atoms relaxed, at 0 K", "program": "dft", "known_error": "In our tests of r²SCAN on semiconductors and insulators without moments, the bulk modulus was typically 6% from the measured one (167 crystals), and the shear modulus 4%, mostly too high (57)."}, "notes": ["The constants are the independent ones, in Voigt's notation, with x along a and y in the plane of a and b.", "The first three moduli are a polycrystal's, as Hill's means of Reuss's and Voigt's bounds, and they give the sound speeds and the Debye temperature. The hydrostatic bulk modulus is a single crystal's, in the limit of zero pressure. The minimum conductivity is Cahill's estimate of what vibrations alone would carry in the same solid fully disordered, at high temperature, and isn't the crystal's.", "An elastically stable crystal can still have unstable vibrations.", "The values leave out spin–orbit coupling.", "The remaining notes are on the crystal's structure and ground state.", "The gap in r²SCAN is typically 20 to 30% too narrow, by our tests."], "values": {"bulk_modulus_GPa": 71.0, "shear_modulus_GPa": 24.9, "young_modulus_GPa": 66.8, "poisson_ratio": 0.34, "elastically_stable": true, "elastic_constants_GPa": {"C11": 151, "C12": 93.5, "C13": 43.5, "C33": 66.0, "C44": 19.8, "C14": 1.9}, "density_g_per_cm3": 4.84, "hydrostatic_bulk_modulus_GPa": 61.0, "bulk_modulus_bounds_GPa": [61.0, 80.9], "shear_modulus_bounds_GPa": [23.6, 26.1], "universal_anisotropy_index": 0.85, "bulk_over_shear_modulus": 2.86, "young_moduli_along_x_y_z_GPa": [87.2, 87.2, 50.5], "linear_compressibilities_along_x_y_z_per_TPa": [1.82, 1.82, 12.7], "longitudinal_sound_speed_km_per_s": 4.64, "transverse_sound_speed_km_per_s": 2.27, "mean_sound_speed_km_per_s": 2.55, "debye_temperature_K": 291, "minimum_lattice_thermal_conductivity_W_per_m_K": 0.75}, "structure": {"cell": {"a": 6.221, "c": 7.939}, "sites": [["Y", "3a", 0, 0, 0], ["Sb", "3a", 0, 0, 0.3834], ["O", "9b", 0.1884, 0.8116, 0.8962]], "relaxed_in": "r²SCAN", "starting_structure": "a calculated one from the Alexandria database"}, "ground_state": {"method": "r²SCAN", "program": "dft", "energy_above_hull_meV_per_atom": 120, "magnetic_order": "none"}, "run_times": {"this_property": ["r²SCAN relaxation in a fixed cell for the elastic constants, 5 runs (5 atoms, 256 k-points): from 11 s (2 steps) to 27 s (4 steps) on 4 vCPUs, summing to 1.9 min."]}}